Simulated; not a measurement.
{"material": "NbPt₂ on Cd₂SeTe(001)", "family": "metallic compounds on III–V and II–VI semiconductors", "design": {"semiconductor": "Cd2SeTe", "face": "(001)", "contact": "NbPt2"}, "name": "NbPt₂ on Cd₂SeTe(001)", "semiconductor": "Cd2SeTe", "semiconductor_face": "(001)", "contact": "NbPt2", "contact_structure": "relaxed from COD 1523673", "contact_space_group": "Immm", "spin": "none, so any magnetic order is left out", "terminating_element": null, "segregated_element": null, "method": "Periodic cells of alternating semiconductor and contact, each with two interfaces and its own orientation of the contact, which takes the strain. The learned potential PET-MAD chose each cell's endings and arrangement. Our DFT code then relaxed all but the semiconductor's middle in r²SCAN (PAW, 480 eV). A barrier joins r²SCAN's Fermi level to the bulk's HSE06 band edges through the electrostatic potential in that middle, with spin–orbit coupling in the valence edge. It and the interface energy are means of the cell's two interfaces. The interface energy is against the bulk semiconductor and the strained contact, whose strain energy is the learned potential's, at the chemical potentials given, which are in the middle of any range that is left free, and against the pure element for any added atoms. That with no reservoir has each cell at the potentials that favour it least, of those that the two crystals allow with the difference between the two mixed elements held as given. A relaxation has settled once its forces are under 0.12 eV/Å and the next step promises under 0.03 eV, or once they are under 0.35 eV/Å and two steps have gained under 0.03 eV.", "check_against_measurements": {"summary": "This method failed its comparison with measurements on such contacts. Against 47 published barriers of cleanly laid contacts on III–V crystals, nearly all pure metals and two on an antimony-covered face, it was 0.30 eV off (root mean square), and 0.19 eV too low on average. The difference between two contacts on one crystal was 0.22 eV off, which is worse than the 0.17 eV of predicting none, though the difference between two semiconductors under one metal did beat that. These compounds, the ordered alloys and interface energies are unchecked. So these values are this method's, and aren't known to be a real contact's.", "properties": {}}, "notes": ["every interface is clean and at 0 K; the search lets the outer 3 to 4 Å of each crystal mix, which for a reactive metal can take up most or all of the contact, as that may be only 11 Å thick", "the search is short and can miss the lowest arrangement, and the barriers have no image lowering or band bending", "the k-mesh is shifted to leave out the zone's centre, so states at a band's very edge aren't sampled; a negative barrier means that the Fermi level lies in the band, and its size is rough", "VASP supplied the band edges' small steps from the k-mesh to the true extrema, and the spin–orbit shift", "the two mixed elements' chemical potentials differ as the energies of formation of CdSe and CdTe do, or as nearly as the contact allows", "Cd₂SeTe is an ordered crystal, which stands for the alloy with equal parts", "a parent compound's calculated gap is 0.2 to 0.4 eV too narrow, so this crystal's is probably narrower than the real alloy's", "the comparison with measurements above has no II–VI crystal; in a separate one, electron barriers on ZnS, ZnTe and CdTe were nearly 0.4 eV too low"], "caution": "Some of these results are doubtful; see the notes after them.", "electron_barrier_eV": 0.24, "hole_barrier_eV": 0.85, "hse06_band_gap_eV": 1.1, "interface_energy_J_per_m2": 1.14, "interface_energy_with_no_reservoir_J_per_m2": 1.42, "values_are": "means over the cells", "cells_without_a_result": 0, "barrier_standard_error_eV": 0.1, "barrier_standard_error_is": "from the 0.14 eV by which such a contact's cells usually scatter", "chemical_potentials_against_the_elements_eV": {"Cd": -0.55, "Se": -0.95, "Te": -0.55, "Nb": -1.16, "Pt": -0.58}, "cells": [{"contact_face": "(013)", "contact_strains_percent": [1.4, -2.8], "area_angstrom2": 101.3, "formula": "Cd40Nb30Pt60Se24Te21", "electron_barrier_eV": 0.32, "hole_barrier_eV": 0.78, "interface_energy_J_per_m2": 1.3, "depth_of_the_deepest_atom_whose_bonding_differs_from_the_bulks_angstrom": 4.8, "k_mesh": [4, 4, 1], "largest_force_eV_per_angstrom": 0.116, "relaxation_settled": true, "thickest_mixed_layer_angstrom": 0.0, "contact_atoms": 90, "contact_atoms_over_3.6_angstrom_from_the_semiconductors": 60, "structure_from_the_learned_potential": {"lattice_angstrom": [[-9.0, 4.501, 0.0], [-4.5, -9.002, 0.0], [3.458, -1.619, 40.099]], "species": ["Nb", "Nb", "Pt", "Nb", "Pt", "Pt", "Nb", "Pt", "Pt", "Nb", "Pt", "Pt", "Pt", "Pt", "Pt", "Pt", "Nb", "Nb", "Pt", "Pt", "Pt", "Pt", "Pt", "Pt", "Pt", "Nb", "Nb", "Pt", "Nb", "Pt", "Se", "Se", "Se", "Se", "Te", "Cd", "Cd", "Cd", "Cd", "Cd", "Te", "Te", "Te", "Te", "Te", "Cd", "Cd", "Cd", "Cd", "Cd", "Se", "Se", "Se", "Se", "Se", "Cd", "Cd", "Cd", "Cd", "Cd", "Te", "Te", "Te", "Te", "Te", "Cd", "Cd", "Cd", "Cd", "Cd", "Se", "Se", "Se", "Se", "Se", "Cd", "Cd", "Cd", "Cd", "Cd", "Te", "Te", "Te", "Te", "Te", "Cd", "Cd", "Cd", "Cd", "Cd", "Se", "Se", "Se", "Se", "Se", "Cd", "Cd", "Cd", "Cd", "Cd", "Te", "Te", "Te", "Te", "Te", "Cd", "Cd", "Cd", "Cd", "Cd", "Se", "Se", "Se", "Se", "Se", "Pt", "Pt", "Pt", "Nb", "Nb", "Pt", "Pt", "Pt", "Pt", "Nb", "Pt", "Nb", "Pt", "Nb", "Pt", "Pt", "Pt", "Pt", "Pt", "Nb", "Pt", "Pt", "Pt", "Pt", "Nb", "Nb", "Pt", "Nb", "Pt", "Nb", "Pt", "Pt", "Pt", "Pt", "Pt", "Nb", "Nb", "Nb", "Nb", "Nb", "Pt", "Pt", "Pt", "Pt", "Pt", "Pt", "Pt", "Pt", "Pt", "Pt", "Nb", "Nb", "Nb", "Nb", "Nb", "Pt", "Pt", "Pt", "Pt", "Pt"], "cartesian_positions_angstrom": [[-2.818, -4.646, -18.136], [-9.111, 0.782, -18.121], [-4.336, -0.124, -18.104], [-6.428, 1.686, -18.09], [-2.226, -1.974, -18.083], [-7.609, -3.745, -18.045], [-5.542, -5.547, -18.07], [-10.299, -4.643, -18.037], [-4.899, -2.892, -18.054], [-8.226, -6.428, -18.052], [-1.626, 0.781, -18.046], [-8.522, 3.46, -18.042], [-7.029, -1.031, -18.038], [-9.704, -1.917, -18.026], [-12.415, -2.818, -18.018], [-10.304, -0.237, -15.932], [-5.434, -1.28, -15.858], [-2.72, -0.378, -15.848], [-7.55, 0.562, -15.853], [-4.833, 1.382, -15.826], [-3.952, -5.734, -15.818], [-6.658, -6.654, -15.782], [-6.938, 3.251, -15.719], [-8.796, -4.833, -15.693], [-5.997, -3.899, -15.682], [-10.853, -3.019, -15.686], [-4.525, -8.441, -15.672], [-9.682, 2.407, -15.647], [-8.164, -2.098, -15.509], [-3.354, -2.943, -15.498], [-10.026, -1.413, -13.803], [-6.632, -0.665, -13.722], [-1.836, 0.74, -13.697], [-11.887, -4.223, -13.664], [-7.51, -3.936, -13.503], [-7.835, 1.915, -13.414], [-8.659, -6.603, -13.377], [-4.457, -4.493, -13.34], [-2.314, -2.114, -13.084], [-11.094, -2.397, -11.313], [-4.586, -2.313, -11.206], [-9.289, 2.177, -11.068], [-4.737, -6.523, -11.018], [-5.212, 2.202, -10.882], [-8.507, -2.33, -10.638], [-4.436, -0.056, -9.44], [-4.55, -8.999, -9.416], [-8.969, -4.683, -9.189], [-4.443, -4.322, -9.241], [-8.931, 0.029, -9.187], [-11.34, -4.491, -7.836], [-11.216, 0.013, -7.774], [-6.701, -4.523, -7.751], [-6.655, 0.004, -7.784], [-2.26, -0.004, -7.867], [-6.75, 2.25, -6.324], [-11.251, -2.25, -6.324], [-6.75, -6.751, -6.324], [-6.75, -2.25, -6.324], [-2.25, -2.25, -6.324], [-4.5, 2.25, -4.631], [-9.0, -2.25, -4.631], [-4.5, -6.751, -4.631], [-4.5, -2.25, -4.631], [-9.0, 2.25, -4.631], [-9.0, -4.501, -2.94], [-9.0, 0.0, -2.94], [-4.5, -4.501, -2.94], [-4.5, 0.0, -2.94], [0.0, 0.0, -2.94], [-11.251, -4.501, -1.47], [-11.251, 0.0, -1.47], [-6.75, -4.501, -1.47], [-6.75, 0.0, -1.47], [-2.25, 0.0, -1.47], [-6.75, 2.25, 0.0], [-11.251, -2.25, 0.0], [-6.75, -6.751, 0.0], [-6.75, -2.25, 0.0], [-2.25, -2.25, 0.0], [-4.5, 2.25, 1.693], [-9.0, -2.25, 1.693], [-4.5, -6.751, 1.693], [-4.5, -2.25, 1.693], [-9.0, 2.25, 1.693], [-9.0, -4.501, 3.384], [-9.0, 0.0, 3.384], [-4.5, -4.501, 3.384], [-4.5, 0.0, 3.384], [0.0, 0.0, 3.384], [-11.251, -4.501, 4.854], [-11.251, 0.0, 4.854], [-6.75, -4.501, 4.854], [-6.75, 0.0, 4.854], [-2.25, 0.0, 4.854], [-6.75, 2.25, 6.324], [-11.251, -2.25, 6.324], [-6.75, -6.751, 6.324], [-6.75, -2.25, 6.324], [-2.25, -2.25, 6.324], [-4.444, 2.436, 8.064], [-8.974, -2.121, 8.1], [-4.507, -7.002, 8.041], [-4.498, -1.748, 7.816], [-9.082, 2.115, 8.122], [-4.487, -4.343, 8.598], [-9.046, -4.353, 9.898], [-0.753, -0.281, 10.032], [-8.81, -0.106, 10.251], [-3.48, 1.249, 10.38], [-2.998, -3.05, 10.771], [-6.333, -4.156, 10.722], [-5.684, -0.789, 10.763], [-7.102, 3.192, 10.782], [-11.195, -2.476, 10.915], [-1.726, 0.865, 12.421], [-7.196, -0.826, 12.671], [-3.711, -7.168, 12.768], [-5.056, -2.632, 12.501], [-10.47, -4.359, 12.651], [-2.957, -4.471, 12.86], [-4.413, 0.073, 12.729], [-9.272, 1.059, 12.806], [-8.376, -6.199, 12.797], [-7.801, -3.491, 12.781], [-9.753, -1.643, 12.662], [-8.612, 3.709, 12.864], [-5.698, -5.375, 12.829], [-2.367, -1.691, 12.822], [-6.545, 1.873, 12.85], [-3.516, -2.825, 15.009], [-4.736, -8.197, 15.076], [-5.61, -0.993, 15.053], [-6.206, -3.711, 14.992], [-4.131, -5.518, 15.094], [-0.804, -1.933, 15.086], [-8.894, -4.614, 15.036], [-2.908, -0.07, 15.04], [-7.075, 3.485, 15.065], [-6.804, -6.414, 15.064], [-7.691, 0.796, 15.079], [-8.315, -1.862, 15.036], [-10.419, -0.113, 15.093], [-11.014, -2.783, 15.042], [-4.992, 1.694, 15.083], [-11.521, -1.28, 17.366], [-8.819, -0.377, 17.356], [-6.113, 0.526, 17.355], [-3.408, 1.421, 17.375], [-5.223, -6.683, 17.383], [-4.029, -1.258, 17.351], [-1.327, -0.363, 17.408], [-12.118, -3.954, 17.372], [-9.419, -3.058, 17.368], [-6.724, -2.162, 17.359], [-10.016, -5.746, 17.422], [-7.318, -4.848, 17.398], [-4.634, -3.946, 17.399], [-1.942, -3.056, 17.408], [-8.218, 2.355, 17.418], [-10.532, -4.215, 19.694], [-7.831, -3.317, 19.692], [-5.139, -2.412, 19.681], [-2.456, -1.518, 19.676], [-8.733, 3.892, 19.68], [-3.048, -4.209, 19.729], [-9.348, 1.193, 19.697], [-6.641, 2.1, 19.726], [-8.437, -5.999, 19.728], [-5.74, -5.099, 19.737], [-4.544, 0.329, 19.721], [-1.845, 1.22, 19.749], [-3.65, -6.889, 19.747], [-9.956, -1.49, 19.711], [-7.252, -0.587, 19.7]]}, "structure_relaxed_in_r2scan": {"lattice_angstrom": [[-9.0, 4.501, 0.0], [-4.5, -9.002, 0.0], [3.478, -1.678, 40.081]], "species": ["Nb", "Nb", "Pt", "Nb", "Pt", "Pt", "Nb", "Pt", "Pt", "Nb", "Pt", "Pt", "Pt", "Pt", "Pt", "Pt", "Nb", "Nb", "Pt", "Pt", "Pt", "Pt", "Pt", "Pt", "Pt", "Nb", "Nb", "Pt", "Nb", "Pt", "Se", "Se", "Se", "Se", "Te", "Cd", "Cd", "Cd", "Cd", "Cd", "Te", "Te", "Te", "Te", "Te", "Cd", "Cd", "Cd", "Cd", "Cd", "Se", "Se", "Se", "Se", "Se", "Cd", "Cd", "Cd", "Cd", "Cd", "Te", "Te", "Te", "Te", "Te", "Cd", "Cd", "Cd", "Cd", "Cd", "Se", "Se", "Se", "Se", "Se", "Cd", "Cd", "Cd", "Cd", "Cd", "Te", "Te", "Te", "Te", "Te", "Cd", "Cd", "Cd", "Cd", "Cd", "Se", "Se", "Se", "Se", "Se", "Cd", "Cd", "Cd", "Cd", "Cd", "Te", "Te", "Te", "Te", "Te", "Cd", "Cd", "Cd", "Cd", "Cd", "Se", "Se", "Se", "Se", "Se", "Pt", "Pt", "Pt", "Nb", "Nb", "Pt", "Pt", "Pt", "Pt", "Nb", "Pt", "Nb", "Pt", "Nb", "Pt", "Pt", "Pt", "Pt", "Pt", "Nb", "Pt", "Pt", "Pt", "Pt", "Nb", "Nb", "Pt", "Nb", "Pt", "Nb", "Pt", "Pt", "Pt", "Pt", "Pt", "Nb", "Nb", "Nb", "Nb", "Nb", "Pt", "Pt", "Pt", "Pt", "Pt", "Pt", "Pt", "Pt", "Pt", "Pt", "Nb", "Nb", "Nb", "Nb", "Nb", "Pt", "Pt", "Pt", "Pt", "Pt"], "cartesian_positions_angstrom": [[-2.83, -4.622, -18.133], [-9.108, 0.812, -18.08], [-4.328, -0.11, -18.101], [-6.421, 1.717, -18.073], [-2.222, -1.938, -18.081], [-7.619, -3.713, -18.014], [-5.551, -5.511, -18.045], [-10.3, -4.603, -18.032], [-4.9, -2.857, -18.057], [-8.231, -6.39, -18.038], [-1.631, 0.809, -18.059], [-8.54, 3.488, -18.039], [-7.018, -1.001, -18.042], [-9.709, -1.886, -18.048], [-12.415, -2.793, -18.031], [-10.321, -0.24, -15.933], [-5.433, -1.246, -15.866], [-2.702, -0.34, -15.845], [-7.546, 0.576, -15.85], [-4.821, 1.408, -15.831], [-3.946, -5.727, -15.807], [-6.639, -6.63, -15.77], [-6.962, 3.258, -15.757], [-8.824, -4.836, -15.681], [-5.961, -3.866, -15.677], [-10.865, -3.004, -15.691], [-4.532, -8.418, -15.678], [-9.697, 2.381, -15.646], [-8.144, -2.086, -15.512], [-3.356, -2.91, -15.487], [-10.012, -1.398, -13.785], [-6.61, -0.632, -13.698], [-1.842, 0.662, -13.636], [-11.885, -4.227, -13.658], [-7.509, -3.986, -13.536], [-7.885, 1.914, -13.426], [-8.66, -6.703, -13.368], [-4.435, -4.556, -13.344], [-2.382, -2.114, -13.05], [-11.093, -2.455, -11.35], [-4.623, -2.338, -11.182], [-9.312, 2.162, -11.062], [-4.734, -6.535, -10.98], [-5.213, 2.202, -10.86], [-8.499, -2.372, -10.645], [-4.439, -0.066, -9.423], [-4.548, -9.011, -9.401], [-8.96, -4.686, -9.153], [-4.423, -4.342, -9.214], [-8.922, 0.004, -9.198], [-11.336, -4.497, -7.826], [-11.195, 0.01, -7.766], [-6.686, -4.524, -7.734], [-6.659, 0.0, -7.777], [-2.257, -0.01, -7.858], [-6.75, 2.25, -6.324], [-11.251, -2.25, -6.324], [-6.75, -6.751, -6.324], [-6.75, -2.25, -6.324], [-2.25, -2.25, -6.324], [-4.5, 2.25, -4.631], [-9.0, -2.25, -4.631], [-4.5, -6.751, -4.631], [-4.5, -2.25, -4.631], [-9.0, 2.25, -4.631], [-9.0, -4.501, -2.94], [-9.0, 0.0, -2.94], [-4.5, -4.501, -2.94], [-4.5, 0.0, -2.94], [0.0, 0.0, -2.94], [-11.251, -4.501, -1.47], [-11.251, 0.0, -1.47], [-6.75, -4.501, -1.47], [-6.75, 0.0, -1.47], [-2.25, 0.0, -1.47], [-6.75, 2.25, 0.0], [-11.251, -2.25, 0.0], [-6.75, -6.751, 0.0], [-6.75, -2.25, 0.0], [-2.25, -2.25, 0.0], [-4.5, 2.25, 1.693], [-9.0, -2.25, 1.693], [-4.5, -6.751, 1.693], [-4.5, -2.25, 1.693], [-9.0, 2.25, 1.693], [-9.0, -4.501, 3.384], [-9.0, 0.0, 3.384], [-4.5, -4.501, 3.384], [-4.5, 0.0, 3.384], [0.0, 0.0, 3.384], [-11.251, -4.501, 4.854], [-11.251, 0.0, 4.854], [-6.75, -4.501, 4.854], [-6.75, 0.0, 4.854], [-2.25, 0.0, 4.854], [-6.75, 2.25, 6.324], [-11.251, -2.25, 6.324], [-6.75, -6.751, 6.324], [-6.75, -2.25, 6.324], [-2.25, -2.25, 6.324], [-4.444, 2.42, 8.051], [-8.979, -2.127, 8.13], [-4.505, -7.001, 8.029], [-4.503, -1.733, 7.829], [-9.076, 2.134, 8.106], [-4.498, -4.34, 8.593], [-9.012, -4.39, 9.95], [-0.764, -0.243, 10.011], [-8.881, -0.054, 10.236], [-3.466, 1.367, 10.41], [-2.989, -3.004, 10.752], [-6.292, -4.077, 10.702], [-5.702, -0.676, 10.82], [-7.117, 3.243, 10.753], [-11.244, -2.355, 10.93], [-1.712, 0.869, 12.427], [-7.224, -0.843, 12.698], [-3.71, -7.148, 12.804], [-5.037, -2.606, 12.503], [-10.478, -4.35, 12.662], [-2.951, -4.447, 12.85], [-4.365, 0.104, 12.751], [-9.27, 1.06, 12.788], [-8.392, -6.159, 12.768], [-7.807, -3.5, 12.787], [-9.761, -1.664, 12.71], [-8.629, 3.712, 12.865], [-5.733, -5.344, 12.831], [-2.337, -1.689, 12.846], [-6.556, 1.89, 12.841], [-3.506, -2.837, 15.025], [-4.735, -8.218, 15.086], [-5.598, -1.006, 15.039], [-6.196, -3.717, 15.017], [-4.137, -5.536, 15.07], [-0.798, -1.946, 15.093], [-8.9, -4.615, 15.038], [-2.906, -0.102, 15.076], [-7.078, 3.479, 15.064], [-6.807, -6.427, 15.066], [-7.685, 0.775, 15.071], [-8.296, -1.887, 15.061], [-10.401, -0.134, 15.09], [-11.011, -2.797, 15.062], [-4.97, 1.685, 15.063], [-11.522, -1.299, 17.368], [-8.813, -0.389, 17.349], [-6.097, 0.515, 17.348], [-3.399, 1.41, 17.377], [-5.222, -6.704, 17.382], [-4.03, -1.281, 17.349], [-1.321, -0.385, 17.42], [-12.105, -3.98, 17.366], [-9.411, -3.078, 17.367], [-6.711, -2.174, 17.356], [-10.008, -5.764, 17.421], [-7.314, -4.862, 17.391], [-4.628, -3.966, 17.404], [-1.938, -3.074, 17.399], [-8.212, 2.336, 17.409], [-10.528, -4.224, 19.684], [-7.821, -3.334, 19.683], [-5.13, -2.426, 19.681], [-2.446, -1.534, 19.667], [-8.729, 3.875, 19.676], [-3.041, -4.228, 19.731], [-9.339, 1.177, 19.689], [-6.637, 2.087, 19.724], [-8.434, -6.017, 19.728], [-5.727, -5.118, 19.738], [-4.543, 0.312, 19.714], [-1.836, 1.204, 19.744], [-3.641, -6.901, 19.738], [-9.947, -1.511, 19.707], [-7.243, -0.607, 19.686]]}}, {"contact_face": "(011)", "contact_strains_percent": [6.9, -4.2], "area_angstrom2": 40.5, "formula": "Cd16Nb12Pt25Se8Te10", "electron_barrier_eV": 0.16, "hole_barrier_eV": 0.93, "interface_energy_J_per_m2": 0.99, "k_mesh": [4, 4, 1], "largest_force_eV_per_angstrom": 0.086, "relaxation_settled": true, "thickest_mixed_layer_angstrom": 0.0, "contact_atoms": 37, "contact_atoms_over_3.6_angstrom_from_the_semiconductors": 24, "structure_from_the_learned_potential": {"lattice_angstrom": [[4.5, 4.501, 0.0], [-4.5, 4.501, 0.0], [1.551, 2.933, 40.567]], "species": ["Pt", "Pt", "Pt", "Nb", "Nb", "Nb", "Pt", "Pt", "Pt", "Pt", "Te", "Te", "Cd", "Cd", "Se", "Se", "Cd", "Cd", "Te", "Te", "Cd", "Cd", "Se", "Se", "Cd", "Cd", "Te", "Te", "Cd", "Cd", "Se", "Se", "Cd", "Cd", "Te", "Te", "Cd", "Cd", "Se", "Se", "Cd", "Cd", "Te", "Te", "Pt", "Pt", "Pt", "Nb", "Nb", "Nb", "Pt", "Pt", "Pt", "Pt", "Pt", "Pt", "Nb", "Nb", "Nb", "Pt", "Pt", "Pt", "Pt", "Pt", "Pt", "Nb", "Nb", "Nb", "Pt", "Pt", "Pt"], "cartesian_positions_angstrom": [[-0.046, 3.826, -14.659], [-3.035, 3.826, -14.607], [2.936, 3.831, -14.608], [-0.058, 6.32, -13.568], [-1.483, 1.818, -13.506], [1.391, 1.818, -13.508], [-1.524, 4.408, -12.296], [1.407, 4.437, -12.296], [-0.04, 8.689, -12.2], [-0.027, 2.267, -11.169], [-1.837, 6.758, -10.913], [1.8, 6.746, -10.882], [-0.01, 0.301, -9.321], [-0.003, 4.166, -9.303], [2.243, 4.497, -7.81], [-2.26, 4.501, -7.814], [-2.25, 6.751, -6.324], [2.25, 6.751, -6.324], [0.0, 6.751, -4.631], [0.0, 2.25, -4.631], [0.0, 0.0, -2.94], [0.0, 4.501, -2.94], [2.25, 4.501, -1.47], [-2.25, 4.501, -1.47], [-2.25, 6.751, 0.0], [2.25, 6.751, 0.0], [0.0, 6.751, 1.693], [0.0, 2.25, 1.693], [0.0, 0.0, 3.384], [0.0, 4.501, 3.384], [2.25, 4.501, 4.854], [-2.25, 4.501, 4.854], [-2.25, 6.751, 6.324], [2.25, 6.751, 6.324], [0.0, 6.75, 8.047], [0.0, 2.226, 7.998], [0.009, 4.448, 9.691], [0.005, 0.021, 9.731], [-2.224, 4.512, 11.196], [2.235, 4.513, 11.2], [1.874, 6.799, 12.767], [-1.857, 6.797, 12.77], [0.01, 0.551, 13.91], [0.008, 4.332, 14.15], [0.005, 7.009, 15.011], [1.587, 2.24, 15.319], [-1.572, 2.243, 15.318], [1.442, 4.882, 16.533], [-1.433, 4.879, 16.532], [0.001, 0.324, 16.685], [1.519, 7.373, 17.596], [-1.508, 7.372, 17.598], [0.006, 2.831, 17.679], [-2.973, 5.308, 18.878], [0.004, 5.335, 18.82], [2.981, 5.308, 18.88], [1.504, 3.321, 20.03], [0.005, 7.821, 20.035], [-1.499, 3.32, 20.032], [1.494, 5.832, 21.216], [0.007, 1.328, 21.223], [-1.488, 5.833, 21.215], [-2.995, 3.788, 22.383], [0.002, 3.788, 22.381], [3.004, 3.788, 22.384], [1.502, 1.802, 23.57], [-0.0, 6.298, 23.568], [-1.495, 1.798, 23.564], [1.505, 4.29, 24.739], [0.008, 8.811, 24.742], [-1.499, 4.311, 24.74]]}, "structure_relaxed_in_r2scan": {"lattice_angstrom": [[4.5, 4.501, 0.0], [-4.5, 4.501, 0.0], [1.565, 2.954, 40.568]], "species": ["Pt", "Pt", "Pt", "Nb", "Nb", "Nb", "Pt", "Pt", "Pt", "Pt", "Te", "Te", "Cd", "Cd", "Se", "Se", "Cd", "Cd", "Te", "Te", "Cd", "Cd", "Se", "Se", "Cd", "Cd", "Te", "Te", "Cd", "Cd", "Se", "Se", "Cd", "Cd", "Te", "Te", "Cd", "Cd", "Se", "Se", "Cd", "Cd", "Te", "Te", "Pt", "Pt", "Pt", "Nb", "Nb", "Nb", "Pt", "Pt", "Pt", "Pt", "Pt", "Pt", "Nb", "Nb", "Nb", "Pt", "Pt", "Pt", "Pt", "Pt", "Pt", "Nb", "Nb", "Nb", "Pt", "Pt", "Pt"], "cartesian_positions_angstrom": [[-0.056, 3.82, -14.669], [-3.049, 3.81, -14.617], [2.925, 3.821, -14.618], [-0.074, 6.316, -13.587], [-1.456, 1.813, -13.509], [1.372, 1.812, -13.518], [-1.544, 4.421, -12.335], [1.414, 4.471, -12.33], [-0.044, 8.669, -12.172], [-0.025, 2.273, -11.131], [-1.862, 6.771, -10.917], [1.826, 6.762, -10.873], [-0.022, 0.242, -9.35], [-0.016, 4.301, -9.336], [2.231, 4.498, -7.787], [-2.263, 4.503, -7.794], [-2.25, 6.751, -6.324], [2.25, 6.751, -6.324], [0.0, 6.751, -4.631], [0.0, 2.25, -4.631], [0.0, 0.0, -2.94], [0.0, 4.501, -2.94], [2.25, 4.501, -1.47], [-2.25, 4.501, -1.47], [-2.25, 6.751, 0.0], [2.25, 6.751, 0.0], [0.0, 6.751, 1.693], [0.0, 2.25, 1.693], [0.0, 0.0, 3.384], [0.0, 4.501, 3.384], [2.25, 4.501, 4.854], [-2.25, 4.501, 4.854], [-2.25, 6.751, 6.324], [2.25, 6.751, 6.324], [0.001, 6.744, 8.041], [0.0, 2.233, 7.99], [0.004, 4.446, 9.702], [0.002, 0.024, 9.722], [-2.236, 4.521, 11.179], [2.242, 4.52, 11.182], [1.87, 6.811, 12.778], [-1.858, 6.808, 12.778], [0.004, 0.562, 13.947], [0.001, 4.326, 14.11], [0.004, 6.979, 14.986], [1.589, 2.26, 15.338], [-1.581, 2.255, 15.337], [1.404, 4.866, 16.525], [-1.396, 4.866, 16.528], [0.005, 0.323, 16.729], [1.512, 7.371, 17.587], [-1.499, 7.37, 17.587], [0.001, 2.81, 17.745], [-2.94, 5.294, 18.887], [0.005, 5.316, 18.842], [2.949, 5.294, 18.883], [1.525, 3.303, 20.049], [-0.001, 7.815, 20.044], [-1.515, 3.304, 20.051], [1.487, 5.83, 21.215], [0.0, 1.338, 21.193], [-1.472, 5.828, 21.228], [-3.009, 3.8, 22.375], [0.01, 3.779, 22.391], [3.013, 3.796, 22.389], [1.51, 1.827, 23.553], [0.01, 6.308, 23.557], [-1.503, 1.814, 23.558], [1.508, 4.308, 24.732], [0.019, 8.832, 24.722], [-1.502, 4.33, 24.723]]}}], "notes_on_the_results": {"notes": ["in cells 1 and 2 the two interfaces together are rich in the semiconductor's anions, as the search could choose among a face's endings and add atoms; a real contact with fewer to draw on could have another barrier", "the search could add or remove atoms at the chemical potentials given, as if from a reservoir, and the interface energy includes what that gained; had the two crystals been their only source, with pure elements left over or the alloy's proportions shifted, the same cells would give 1.42 J/m², or less if those elements reacted in turn", "along (001) this ordered alloy is a stack of pure planes, and the search tried only three of each face's four endings, so which parent compound's layer meets the contact, and a surplus of up to a plane, may come from that limit or from only a slight preference"]}, "run_times": ["structure search with the learned potential PET-MAD, 2 runs (71 to 175 atoms): 479 to 1,084 s each on 16 vCPUs (AMD EPYC).", "r²SCAN relaxation in our DFT code (175 atoms): 199 s on 60 vCPUs (AMD EPYC).", "r²SCAN single point in our DFT code (175 atoms): 1,154 s on 60 vCPUs (AMD EPYC).", "r²SCAN relaxation in our DFT code (71 atoms): 48 s on 16 vCPUs (AMD EPYC).", "r²SCAN single point in our DFT code (71 atoms): 90 s on 16 vCPUs (AMD EPYC)."]}